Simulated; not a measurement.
{"series": "Ions by the loss of O from COFₙ, in the gas", "what_changes": "the number of F ligands, n", "about": "These values are gathered from the members' own records, and the series may have further members that aren't given here. A pair of members is compared in the methods that have both. The methods disagree on it if two put it in opposite orders, each by more than any stated margin, and it's otherwise too close to tell if one is within that margin. Signs are counted likewise. A percentage is null where the mean size is within the margin. Agreement between methods doesn't show that they're right.", "quantities": [{"quantity": "the threshold at 0 K of dissociative attachment, with the electron on what is lost, in eV", "methods_and_checks": ["A threshold is the least energy that an electron has to bring for the parts at rest, with no barrier or resonance calculated, and a negative one means that the step gives out energy. Single points in PySCF, in a triple-zeta basis with diffuse functions (quadruple zeta for CCSD(T)), on ωB97X-D3(BJ) structures, with a shared spin–orbit shift and, unless the value is vertical, zero-point energy. A member may never have been made. Each ion has the lowest form that any start reached. Other isomers weren't searched for, and may lie lower. Thresholds of attachment aren't checked against measurements."], "members": [{"member": "e⁻ + CO → C + O⁻", "ωB97M-V": 9.66, "PBE0-D3(BJ)": 9.56, "r²SCAN-D4": 9.43, "B2GP-PLYP-D3(BJ)": 9.56, "CCSD(T)": 9.61}, {"member": "e⁻ + FCO → CF + O⁻", "ωB97M-V": 5.39, "PBE0-D3(BJ)": 5.61, "r²SCAN-D4": 5.63, "B2GP-PLYP-D3(BJ)": 5.48, "CCSD(T)": 5.41}, {"member": "e⁻ + COF2 → CF2 + O⁻", "ωB97M-V": 5.27, "PBE0-D3(BJ)": 5.54, "r²SCAN-D4": 5.49, "B2GP-PLYP-D3(BJ)": 5.4, "CCSD(T)": 5.3}], "agreement": {"margin": 0.05, "all methods": {"on_each_member's_sign": {"agree": 3, "disagree": 0}, "on_each_pair's_order": {"agree": 3, "disagree": 0}}, "PBE0-D3(BJ) against ωB97M-V": {"on_each_member's_sign": {"agree": 3, "disagree": 0}, "on_each_pair's_order": {"agree": 3, "disagree": 0}, "mean_difference": 0.13, "mean_absolute_difference_as_percent_of_the_mean_size": 2.9, "mean_absolute_difference_in_changes_between_members_as_percent_of_their_mean_size": 8.4}, "r²SCAN-D4 against ωB97M-V": {"on_each_member's_sign": {"agree": 3, "disagree": 0}, "on_each_pair's_order": {"agree": 3, "disagree": 0}, "mean_difference": 0.0767, "mean_absolute_difference_as_percent_of_the_mean_size": 3.4, "mean_absolute_difference_in_changes_between_members_as_percent_of_their_mean_size": 10.7}, "B2GP-PLYP-D3(BJ) against ωB97M-V": {"on_each_member's_sign": {"agree": 3, "disagree": 0}, "on_each_pair's_order": {"agree": 3, "disagree": 0}, "mean_difference": 0.04, "mean_absolute_difference_as_percent_of_the_mean_size": 1.6, "mean_absolute_difference_in_changes_between_members_as_percent_of_their_mean_size": 5.2}, "CCSD(T) against ωB97M-V": {"on_each_member's_sign": {"agree": 3, "disagree": 0}, "on_each_pair's_order": {"agree": 3, "disagree": 0}, "mean_difference": 0.0, "mean_absolute_difference_as_percent_of_the_mean_size": 0.5, "mean_absolute_difference_in_changes_between_members_as_percent_of_their_mean_size": 1.8}}}, {"quantity": "the threshold at 0 K of dissociative ionisation, in eV", "methods_and_checks": ["A threshold is the least energy that an electron has to bring for the parts at rest, with no barrier or resonance calculated, and a negative one means that the step gives out energy. Single points in PySCF, in a triple-zeta basis with diffuse functions (quadruple zeta for CCSD(T)), on ωB97X-D3(BJ) structures, with a shared spin–orbit shift and, unless the value is vertical, zero-point energy. A member may never have been made. Each ion has the lowest form that any start reached. Other isomers weren't searched for, and may lie lower. The check that follows covers only the members that are marked as within it. On 16 measured thresholds of dissociative ionisation (of halomethanes, three hydrides and three carbonyls), ωB97M-V is off by a mean of 0.25 eV (2.1%), which passes the limit of 3% that was set beforehand, as do its trends."], "members": [{"member": "e⁻ + CO → C⁺ + O + 2 e⁻", "ωB97M-V": 22.43, "PBE0-D3(BJ)": 22.43, "r²SCAN-D4": 22.58, "B2GP-PLYP-D3(BJ)": 22.26, "CCSD(T)": 22.2}, {"member": "e⁻ + FCO → CF⁺ + O + 2 e⁻", "ωB97M-V": 15.96, "PBE0-D3(BJ)": 16.37, "r²SCAN-D4": 16.56, "B2GP-PLYP-D3(BJ)": 16.09, "CCSD(T)": 15.86}, {"member": "e⁻ + COF2 → CF2⁺ + O + 2 e⁻", "ωB97M-V": 18.13, "PBE0-D3(BJ)": 18.03, "r²SCAN-D4": 18.0, "B2GP-PLYP-D3(BJ)": 18.01, "CCSD(T)": 18.1}], "agreement": {"margin": 0.05, "all methods": {"on_each_member's_sign": {"agree": 3, "disagree": 0}, "on_each_pair's_order": {"agree": 3, "disagree": 0}}, "PBE0-D3(BJ) against ωB97M-V": {"on_each_member's_sign": {"agree": 3, "disagree": 0}, "on_each_pair's_order": {"agree": 3, "disagree": 0}, "mean_difference": 0.103, "mean_absolute_difference_as_percent_of_the_mean_size": 0.9, "mean_absolute_difference_in_changes_between_members_as_percent_of_their_mean_size": 7.9}, "r²SCAN-D4 against ωB97M-V": {"on_each_member's_sign": {"agree": 3, "disagree": 0}, "on_each_pair's_order": {"agree": 3, "disagree": 0}, "mean_difference": 0.207, "mean_absolute_difference_as_percent_of_the_mean_size": 1.6, "mean_absolute_difference_in_changes_between_members_as_percent_of_their_mean_size": 11.3}, "B2GP-PLYP-D3(BJ) against ωB97M-V": {"on_each_member's_sign": {"agree": 3, "disagree": 0}, "on_each_pair's_order": {"agree": 3, "disagree": 0}, "mean_difference": -0.0533, "mean_absolute_difference_as_percent_of_the_mean_size": 0.7, "mean_absolute_difference_in_changes_between_members_as_percent_of_their_mean_size": 4.6}, "CCSD(T) against ωB97M-V": {"on_each_member's_sign": {"agree": 3, "disagree": 0}, "on_each_pair's_order": {"agree": 3, "disagree": 0}, "mean_difference": -0.12, "mean_absolute_difference_as_percent_of_the_mean_size": 0.6, "mean_absolute_difference_in_changes_between_members_as_percent_of_their_mean_size": 3.1}}}, {"quantity": "the threshold at 0 K of dissociative attachment, with the electron on what remains, in eV", "methods_and_checks": ["A threshold is the least energy that an electron has to bring for the parts at rest, with no barrier or resonance calculated, and a negative one means that the step gives out energy. Single points in PySCF, in a triple-zeta basis with diffuse functions (quadruple zeta for CCSD(T)), on ωB97X-D3(BJ) structures, with a shared spin–orbit shift and, unless the value is vertical, zero-point energy. A member may never have been made. Each ion has the lowest form that any start reached. Other isomers weren't searched for, and may lie lower. Thresholds of attachment aren't checked against measurements."], "members": [{"member": "e⁻ + CO → C⁻ + O", "ωB97M-V": 9.8, "PBE0-D3(BJ)": 9.51, "r²SCAN-D4": 9.43, "B2GP-PLYP-D3(BJ)": 9.76, "CCSD(T)": 9.76}, {"member": "e⁻ + FCO → CF⁻ + O", "ωB97M-V": 6.4, "PBE0-D3(BJ)": 6.4, "r²SCAN-D4": 6.42, "B2GP-PLYP-D3(BJ)": 6.41, "CCSD(T)": 6.38}, {"member": "e⁻ + COF2 → CF2⁻ + O", "ωB97M-V": 6.59, "PBE0-D3(BJ)": 6.58, "r²SCAN-D4": 6.55, "B2GP-PLYP-D3(BJ)": 6.53, "CCSD(T)": 6.56}], "agreement": {"margin": 0.05, "all methods": {"on_each_member's_sign": {"agree": 3, "disagree": 0}, "on_each_pair's_order": {"agree": 3, "disagree": 0}}, "PBE0-D3(BJ) against ωB97M-V": {"on_each_member's_sign": {"agree": 3, "disagree": 0}, "on_each_pair's_order": {"agree": 3, "disagree": 0}, "mean_difference": -0.1, "mean_absolute_difference_as_percent_of_the_mean_size": 1.3, "mean_absolute_difference_in_changes_between_members_as_percent_of_their_mean_size": 8.5}, "r²SCAN-D4 against ωB97M-V": {"on_each_member's_sign": {"agree": 3, "disagree": 0}, "on_each_pair's_order": {"agree": 3, "disagree": 0}, "mean_difference": -0.13, "mean_absolute_difference_as_percent_of_the_mean_size": 1.9, "mean_absolute_difference_in_changes_between_members_as_percent_of_their_mean_size": 11.5}, "B2GP-PLYP-D3(BJ) against ωB97M-V": {"on_each_member's_sign": {"agree": 3, "disagree": 0}, "on_each_pair's_order": {"agree": 3, "disagree": 0}, "mean_difference": -0.03, "mean_absolute_difference_as_percent_of_the_mean_size": 0.5, "mean_absolute_difference_in_changes_between_members_as_percent_of_their_mean_size": 2.1}, "CCSD(T) against ωB97M-V": {"on_each_member's_sign": {"agree": 3, "disagree": 0}, "on_each_pair's_order": {"agree": 3, "disagree": 0}, "mean_difference": -0.03, "mean_absolute_difference_as_percent_of_the_mean_size": 0.4, "mean_absolute_difference_in_changes_between_members_as_percent_of_their_mean_size": 0.6}}}]}